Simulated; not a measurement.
{"material": "Hf0.5Zr0.5O2 with Ba on 9.38% of the cation sites and compensating vacancies on 4.69% of the O sites, stress-free", "wanted": "its permittivity, stiffness and piezoelectric constants", "series": ["Hf0.5Zr0.5O2 with 3 X on cation sites and 3 anion vacancies, in a cell of 32 formula units, stress-free: the element X changes", "Hf0.5Zr0.5O2 with n Ba on cation sites and n anion vacancies, in a cell of 32 formula units, stress-free: the number n changes", "Fluorite oxides with 3 Ba on cation sites and 3 anion vacancies, in a cell of 32 formula units, stress-free: the host changes"], "method": "Plane-wave PAW DFT in our DFT code, at 0 K, in a neutral periodic cell of 32 formula units, Zr15Hf14Ba3O61, with a smooth cutoff centred at 570 eV (510 in HSE06). Structures were searched with the learned potential PET-MAD, and relaxed on the forces of r²SCAN+rVV10. The cations are in one fixed quasi-random arrangement. Vacancies and guest anions are on the lowest sites that a search of each stress-free phase found. The search for the tetragonal phase leans against forms in which Hf and Zr lose their eighth bond, so such a form can lie lower. The cell's edges are relaxed and its angles held, but for the monoclinic one. Values in r²SCAN, PBEsol, LDA and HSE06 are each relaxed again in that functional, on its own lattice. Gaps are between the last filled and the first empty level on four k-points that include Γ, after a search for lower electronic states. Optical permittivities and Born charges are by perturbation theory, on k-points that our DFT code refines. The ions' harmonic response, the stiffness and the Berry phases are by finite differences on the k-point (¼, ¼, ¼), and in HSE06 on those four points.", "definitions": "Permittivities are relative and at fixed strain, stiffnesses are at fixed field, and piezoelectric constants are the proper ones. All are those of one domain, with no part from moving walls, hopping defects or a change of phase. Axes 1, 2 and 3 are x, y and z, which lie along or near each cell's a, b and c. In the polar phase a is the long axis, and c points along the polarisation as counted from the fluorite structure. The tetragonal phase has a cell like the fluorite's, and its fourfold axis is that of its largest shift, which is usually a. d33f is along c, with the plane across it clamped. A mean is a third of the trace. The effective polar frequency is that at which one vibration with all the Born charges' strength would give the ions' part of the permittivity. The shifts are means along axis 3, for a field or a strain along it, and linearity is tested only there. Coordinations are Hoppe's effective ones.", "known_errors": ["Mean errors of r²SCAN+rVV10 against measurements at room temperature, with marks that were set beforehand: monoclinic and polar fluorites' static permittivity, 17% on 4 values (mark 25%); bulk yttria-stabilised zirconia's static permittivity, 21% on 4 values (mark 20%) and 44% on 1 change with doping, which misses; doped tetragonal and cubic films' static permittivity, 41% on 6 values (mark 25%), which misses; yttria-stabilised zirconia's optical permittivity, 9% on 1 value (mark 10%).", "For HfO2 and its alloys alone, the sizes were off by these amounts: static permittivity −31 to +145% (8 values).", "For ZrO2 and its alloys alone, the sizes were off by these amounts: static permittivity −11 to +27% (6 values); optical permittivity +9% (1 value).", "Laboratories differ by up to about half on these permittivities. Stiffnesses, piezoelectric constants, strained films and uncompensated vacancies weren't checked against measurements.", "Against denser k-meshes, in one or two doped cells, the semilocal permittivities, stiffnesses and e33 moved by 0.2% at most, and the shears' e by under 2%, but the one k-point splits tetragonal HfO2's two equal principal values by up to 6%.", "In 16 polar cells VASP, along our DFT code's patterns of shifts, differed on average by 2.9% in the ions' part of ε33, 3.7% in e33 and 0.6% in C33.", "In 3 doped hafnias, the standard deviation between two or three quasi-random arrangements was 0 to 2% in the monoclinic phase's mean static permittivity, 1 to 5% in the polar one's, 18 to 39% in the tetragonal one's and 7 to 43% in e33.", "In 5 doped zirconias, the standard deviation between two or three quasi-random arrangements was 0 to 1% in the monoclinic phase's mean static permittivity, 1 to 10% in the polar one's, 2 to 7% in the tetragonal one's and 3 to 32% in e33."], "doubts": ["Some of these results are doubtful; see the notes after them."], "phases": {"polar orthorhombic (Pca2₁)": {"mean_static_permittivity": {"r²SCAN+rVV10": 26.2, "PBEsol": 30.0, "LDA": 29.1}, "static_permittivity_11_22_33": {"r²SCAN+rVV10": [22.5, 24.2, 32.0], "PBEsol": [24.3, 26.3, 39.2], "LDA": [23.1, 24.7, 39.3]}, "mean_optical_permittivity": {"r²SCAN+rVV10": 4.79, "PBEsol": 5.21, "LDA": 5.22}, "e33_C_per_m2": {"r²SCAN+rVV10": -1.88, "PBEsol": -2.19, "LDA": -2.55}, "e31_C_per_m2": {"r²SCAN+rVV10": -0.47, "PBEsol": 0.09, "LDA": 0.54}, "e32_C_per_m2": {"r²SCAN+rVV10": -2.43, "PBEsol": -2.93, "LDA": -3.13}, "e15_C_per_m2": {"r²SCAN+rVV10": -0.11, "PBEsol": -0.14, "LDA": 0.04}, "e24_C_per_m2": {"r²SCAN+rVV10": 0.31, "PBEsol": 0.4, "LDA": 0.49}, "d33_pm_per_V": {"r²SCAN+rVV10": -5.5, "PBEsol": -10.0, "LDA": -13.1}, "d31_pm_per_V": {"r²SCAN+rVV10": 5.4, "PBEsol": 16.1, "LDA": 20.1}, "d32_pm_per_V": {"r²SCAN+rVV10": -9.9, "PBEsol": -18.6, "LDA": -21.2}, "d15_pm_per_V": {"r²SCAN+rVV10": -2.1, "PBEsol": -3.6, "LDA": 0.0}, "d24_pm_per_V": {"r²SCAN+rVV10": 3.7, "PBEsol": 5.7, "LDA": 5.9}, "d33f_pm_per_V": {"r²SCAN+rVV10": -6.45, "PBEsol": -8.01, "LDA": -8.57}, "C11_C22_C33_GPa": {"r²SCAN+rVV10": [320, 288, 317], "PBEsol": [300, 275, 305], "LDA": [327, 290, 316]}, "C23_C13_C12_GPa": {"r²SCAN+rVV10": [103, 122, 134], "PBEsol": [98, 123, 136], "LDA": [102, 139, 156]}, "C44_C55_C66_GPa": {"r²SCAN+rVV10": [76, 62, 79], "PBEsol": [70, 54, 65], "LDA": [76, 67, 69]}, "Hill_bulk_and_shear_moduli_GPa": {"r²SCAN+rVV10": [181, 79], "PBEsol": [175, 68], "LDA": [188, 73]}, "gap_eV": {"r²SCAN+rVV10": 4.01, "PBEsol": 3.57, "LDA": 3.54}, "lattice_constants_A": {"r²SCAN+rVV10": [5.3, 5.07, 5.174], "PBEsol": [5.286, 5.066, 5.168], "LDA": [5.238, 5.026, 5.124]}, "no_value": {"r²SCAN": "It distorted past our own limits for counting it as that phase, or changed its variant. It ended 0.42 Å rms from the pure polar phase, with 9 atoms over 0.7 Å from its sites, and 44% of the way to the tetragonal phase.", "HSE06": "It distorted past our own limits for counting it as that phase, or changed its variant. It ended 0.42 Å rms from the pure polar phase, with 8 atoms over 0.7 Å from its sites, and 44% of the way to the tetragonal phase."}, "what_explains_them_in_r²SCAN+rVV10": {"volume_per_cation_site_A3": 34.76, "density_g_per_cm3": 7.845, "by_element": {"Ba": {"coordination": 7.1, "bond_A": 2.605, "bader_charge_e": 1.54, "mean_born_charge_e": 2.85, "shift_against_O_pm_per_MV_per_cm": 1.24, "shift_against_O_pm_per_percent_of_strain": -1.68}, "Hf": {"coordination": 6.4, "bond_A": 2.122, "bader_charge_e": 2.71, "mean_born_charge_e": 5.18, "shift_against_O_pm_per_MV_per_cm": 1.24, "shift_against_O_pm_per_percent_of_strain": -1.22}, "Zr": {"coordination": 6.3, "bond_A": 2.137, "bader_charge_e": 2.67, "mean_born_charge_e": 5.27, "shift_against_O_pm_per_MV_per_cm": 1.38, "shift_against_O_pm_per_percent_of_strain": -1.45}, "O": {"coordination": 3.1, "bond_A": 2.132, "bader_charge_e": -1.35, "mean_born_charge_e": -2.62}}, "largest_shear_stress_that_the_held_shape_leaves_GPa": 0.3, "anions'_mean_polar_shift_A": 0.264, "vacancies'_and_guest_anions'_sites": [{"what": "anion vacancy", "bonded_sites": ["Ba", "Hf", "Zr"], "nearest_dopant_A": 2.0, "nearest_vacancy_A": 7.0}, {"what": "anion vacancy", "bonded_sites": ["Hf", "Zr", "Zr"], "nearest_dopant_A": 4.4, "nearest_vacancy_A": 4.8}, {"what": "anion vacancy", "bonded_sites": ["Ba", "Hf", "Zr"], "nearest_dopant_A": 2.0, "nearest_vacancy_A": 4.8}], "effective_polar_frequency_per_cm": 272, "ions'_part_of_the_permittivity_33": {"linear": 27.2, "between fields of ±1 MV/cm": 28.4}, "with_the_ions_clamped": {"e33_C_per_m2": 0.45, "C33_GPa": 391}, "ions'_part_of_e33_C_per_m2": {"linear": -2.33, "between strains of ±0.5%": -2.35}}}, "tetragonal (P4₂/nmc)": {"mean_static_permittivity": {"r²SCAN+rVV10": 29.6, "r²SCAN": 33.1, "PBEsol": 32.0, "LDA": 29.2, "HSE06": 29.5}, "static_permittivity's_principal_values": {"r²SCAN+rVV10": [25.8, 30.3, 32.7], "r²SCAN": [25.3, 32.1, 42.0], "PBEsol": [27.6, 31.3, 37.0], "LDA": [25.4, 29.5, 32.8], "HSE06": [25.4, 30.2, 32.7]}, "mean_optical_permittivity": {"r²SCAN+rVV10": 4.82, "r²SCAN": 4.75, "PBEsol": 5.24, "LDA": 5.26, "HSE06": 4.44}, "Hill_bulk_and_shear_moduli_GPa": {"r²SCAN+rVV10": [169, 74]}, "gap_eV": {"r²SCAN+rVV10": 4.33, "r²SCAN": 4.38, "PBEsol": 3.82, "LDA": 3.82, "HSE06": 5.55}, "lattice_constants_A": {"r²SCAN+rVV10": [5.166, 5.16, 5.161], "r²SCAN": [5.213, 5.171, 5.185], "PBEsol": [5.155, 5.151, 5.153], "LDA": [5.106, 5.111, 5.105], "HSE06": [5.214, 5.166, 5.173]}, "share_of_Hf_and_Zr_with_eight_bonds_of_those_that_vacancies_allow": {"r²SCAN+rVV10": 0.5, "r²SCAN": 0.39, "PBEsol": 0.5, "LDA": 0.55, "HSE06": 0.28}, "what_explains_them_in_r²SCAN+rVV10": {"volume_per_cation_site_A3": 34.39, "density_g_per_cm3": 7.929, "by_element": {"Ba": {"coordination": 7.5, "bond_A": 2.599, "bader_charge_e": 1.54, "mean_born_charge_e": 2.84, "shift_against_O_pm_per_MV_per_cm": 1.01}, "Hf": {"coordination": 6.6, "bond_A": 2.134, "bader_charge_e": 2.72, "mean_born_charge_e": 5.22, "shift_against_O_pm_per_MV_per_cm": 0.95}, "Zr": {"coordination": 6.7, "bond_A": 2.156, "bader_charge_e": 2.69, "mean_born_charge_e": 5.35, "shift_against_O_pm_per_MV_per_cm": 1.18}, "O": {"coordination": 3.3, "bond_A": 2.151, "bader_charge_e": -1.36, "mean_born_charge_e": -2.65}}, "largest_shear_stress_that_the_held_shape_leaves_GPa": 0.9, "anions'_mean_tetragonal_shift_along_a_b_c_A": [0.15, 0.06, 0.07], "vacancies'_and_guest_anions'_sites": [{"what": "anion vacancy", "bonded_sites": ["Hf", "Hf", "Zr", "Zr"], "nearest_dopant_A": 4.2, "nearest_vacancy_A": 5.8}, {"what": "anion vacancy", "bonded_sites": ["Ba", "Hf", "Hf", "Zr"], "nearest_dopant_A": 2.1, "nearest_vacancy_A": 5.8}, {"what": "anion vacancy", "bonded_sites": ["Ba", "Hf", "Hf", "Hf"], "nearest_dopant_A": 2.1, "nearest_vacancy_A": 6.6}], "effective_polar_frequency_per_cm": 254, "ions'_part_of_the_permittivity_33": {"linear": 26.0, "between fields of ±1 MV/cm": 26.3}}}, "monoclinic (P2₁/c)": {"mean_static_permittivity": {"r²SCAN+rVV10": 19.8, "r²SCAN": 20.4, "PBEsol": 20.8, "LDA": 19.6, "HSE06": 19.7}, "static_permittivity's_principal_values": {"r²SCAN+rVV10": [16.6, 21.0, 21.9], "r²SCAN": [17.2, 21.6, 22.4], "PBEsol": [17.5, 22.0, 22.8], "LDA": [16.5, 20.6, 21.6], "HSE06": [16.9, 20.8, 21.5]}, "mean_optical_permittivity": {"r²SCAN+rVV10": 4.65, "r²SCAN": 4.62, "PBEsol": 5.04, "LDA": 5.06, "HSE06": 4.31}, "Hill_bulk_and_shear_moduli_GPa": {"r²SCAN+rVV10": [165, 78]}, "gap_eV": {"r²SCAN+rVV10": 4.11, "r²SCAN": 4.14, "PBEsol": 3.61, "LDA": 3.59, "HSE06": 5.25}, "lattice_constants_A": {"r²SCAN+rVV10": [5.312, 5.155, 5.267], "r²SCAN": [5.343, 5.178, 5.272], "PBEsol": [5.315, 5.158, 5.255], "LDA": [5.257, 5.113, 5.218], "HSE06": [5.346, 5.184, 5.257]}, "what_explains_them_in_r²SCAN+rVV10": {"angles_deg": [90.0, 90.0, 98.2], "volume_per_cation_site_A3": 35.69, "density_g_per_cm3": 7.642, "by_element": {"Ba": {"coordination": 6.4, "bond_A": 2.581, "bader_charge_e": 1.55, "mean_born_charge_e": 2.85, "shift_against_O_pm_per_MV_per_cm": 0.79}, "Hf": {"coordination": 6.3, "bond_A": 2.112, "bader_charge_e": 2.7, "mean_born_charge_e": 5.15, "shift_against_O_pm_per_MV_per_cm": 0.67}, "Zr": {"coordination": 6.4, "bond_A": 2.138, "bader_charge_e": 2.67, "mean_born_charge_e": 5.2, "shift_against_O_pm_per_MV_per_cm": 0.67}, "O": {"coordination": 3.2, "bond_A": 2.129, "bader_charge_e": -1.35, "mean_born_charge_e": -2.6}}, "largest_shear_stress_that_the_held_shape_leaves_GPa": 0.6, "vacancies'_and_guest_anions'_sites": [{"what": "anion vacancy", "bonded_sites": ["Ba", "Hf", "Zr"], "nearest_dopant_A": 2.1, "nearest_vacancy_A": 5.5}, {"what": "anion vacancy", "bonded_sites": ["Hf", "Hf", "Zr"], "nearest_dopant_A": 3.6, "nearest_vacancy_A": 5.5}, {"what": "anion vacancy", "bonded_sites": ["Ba", "Hf", "Zr"], "nearest_dopant_A": 2.1, "nearest_vacancy_A": 7.5}], "effective_polar_frequency_per_cm": 318, "ions'_part_of_the_permittivity_33": {"linear": 17.1, "between fields of ±1 MV/cm": 17.1}}}}, "changes": {"from": "Hf0.5Zr0.5O2, stress-free", "the polar phase's mean static permittivity": {"r²SCAN+rVV10": 3.3, "PBEsol": 5.8, "LDA": 6.4, "methods_agree_on_the_sign": "yes"}, "the polar phase's e33, in C/m²": {"r²SCAN+rVV10": -0.36, "PBEsol": -0.75, "LDA": -0.94, "methods_agree_on_the_sign": "yes"}, "the polar phase's d33 with its plane clamped, in pm/V": {"r²SCAN+rVV10": -2.57, "PBEsol": -4.19, "LDA": -4.41, "methods_agree_on_the_sign": "yes"}, "the tetragonal phase's mean static permittivity": {"r²SCAN+rVV10": -30.6, "r²SCAN": -44.2, "PBEsol": -31.4, "LDA": -17.0, "HSE06": -33.4, "methods_agree_on_the_sign": "yes"}, "the monoclinic phase's mean static permittivity": {"r²SCAN+rVV10": 1.3, "r²SCAN": 1.6, "PBEsol": 1.4, "LDA": 1.1, "HSE06": 1.6, "methods_agree_on_the_sign": "yes"}}, "r²SCAN+rVV10_structure_of_the_polar_phase": {"cell_A": [[10.599, 0.0, 0.0], [0.0, 10.141, 0.0], [0.0, 0.0, 10.349]], "fractional_positions": {"Ba": "0.0028 0.0334 0.0057; 0.7443 0.5263 0.7680; 0.5015 0.4979 0.4812", "Hf": "0.9825 0.9879 0.5076; 0.0263 0.7485 0.2581; 0.9835 0.4938 0.5012; 0.0135 0.2615 0.7418; 0.7361 0.7609 0.5020; 0.7419 0.2568 0.5194; 0.4961 0.7645 0.7406; 0.5162 0.7569 0.2404; 0.4867 0.4933 0.0027; 0.5122 0.2549 0.7452; 0.2660 0.9820 0.2513; 0.2356 0.7535 0.9947; 0.2299 0.7592 0.5052; 0.2514 0.2616 0.9813", "Zr": "0.0185 0.7554 0.7557; 0.9887 0.4747 0.0031; 0.0097 0.2604 0.2742; 0.7631 0.9827 0.7462; 0.7770 0.9685 0.2546; 0.7453 0.7621 0.0166; 0.7706 0.4830 0.2512; 0.7250 0.2542 0.0047; 0.4865 0.9846 0.9904; 0.4820 0.9915 0.5003; 0.4921 0.2551 0.2380; 0.2576 0.9897 0.7504; 0.2679 0.4915 0.7443; 0.2531 0.4957 0.2289; 0.2362 0.2586 0.4971", "O": "0.8541 0.8434 0.8717; 0.8781 0.8440 0.6262; 0.8790 0.8435 0.3813; 0.8797 0.8402 0.1403; 0.9565 0.5941 0.8458; 0.8228 0.5908 0.5366; 0.9342 0.5808 0.3111; 0.8166 0.5797 0.0652; 0.8853 0.3168 0.8950; 0.8895 0.3555 0.6254; 0.8672 0.3522 0.3863; 0.8836 0.3500 0.1392; 0.9295 0.0828 0.7656; 0.8050 0.0736 0.5490; 0.9244 0.0862 0.3259; 0.7934 0.1019 0.1084; 0.6112 0.8569 0.8752; 0.6225 0.9026 0.6257; 0.6245 0.8946 0.3740; 0.6361 0.8922 0.1260; 0.6054 0.6668 0.6167; 0.6688 0.6470 0.3270; 0.5769 0.6588 0.0645; 0.6000 0.3670 0.8909; 0.6390 0.3636 0.6381; 0.6372 0.3095 0.3586; 0.6269 0.3953 0.1300; 0.6741 0.1321 0.8409; 0.5660 0.1494 0.5723; 0.5499 0.1510 0.0766; 0.3608 0.8575 0.8737; 0.3756 0.8625 0.6231; 0.3703 0.8422 0.3725; 0.3897 0.8559 0.1177; 0.4627 0.5905 0.8256; 0.3229 0.6139 0.5955; 0.4192 0.5896 0.2630; 0.3118 0.5787 0.0431; 0.3693 0.3604 0.8659; 0.3717 0.3378 0.6272; 0.3472 0.3478 0.3506; 0.3785 0.3554 0.1100; 0.4222 0.0913 0.8253; 0.3113 0.0863 0.5654; 0.4354 0.0825 0.3180; 0.2925 0.0869 0.0708; 0.1226 0.8807 0.8721; 0.1279 0.8957 0.6256; 0.1181 0.8929 0.3797; 0.1458 0.8658 0.1373; 0.1921 0.6567 0.8219; 0.0687 0.6575 0.5778; 0.1825 0.6490 0.3408; 0.0868 0.6225 0.1008; 0.1244 0.3909 0.8729; 0.1341 0.3956 0.6229; 0.1119 0.3946 0.3732; 0.1259 0.3397 0.1160; 0.1693 0.1507 0.8298; 0.0651 0.1633 0.5560; 0.1731 0.1458 0.3098"}}, "notes_on_the_results": {"doubts": ["Of two searches for the stress-free polar phase, before any neutral vacancy was added, the less distorted cell was kept, which lay 16% of the way to another phase or variant. The other, at 28%, was 10 meV per formula unit lower in r²SCAN+rVV10.", "In every method the tetragonal cell has distorted with the cell's own period, and only 28 to 55% of the Hf and Zr that could have eight bonds keep them. That can halve its permittivity."]}, "run_times": ["one phase's search with PET-MAD, and its r²SCAN+rVV10 relaxations in our DFT code, 3 runs (93 atoms): 2,153 to 3,557 s each on 4 vCPUs (AMD EPYC).", "one phase's search with PET-MAD, and its r²SCAN+rVV10 relaxations in our DFT code, 3 runs (93 atoms): 3,218 to 6,153 s each on 8 vCPUs (AMD EPYC).", "r²SCAN+rVV10 relaxations and responses to fields and strains, for 3 phases, in our DFT code (93 atoms): 2,691 s on 16 vCPUs (AMD EPYC).", "the phases relaxed again in r²SCAN, in our DFT code, with steps from PET-MAD (93 atoms): 249 s on 8 vCPUs (AMD EPYC).", "r²SCAN relaxations and responses to fields and strains, for 2 phases, in our DFT code (93 atoms): 921 s on 16 vCPUs (AMD EPYC).", "the phases relaxed again in PBEsol, in our DFT code, with steps from PET-MAD (93 atoms): 129 s on 8 vCPUs (AMD EPYC).", "PBEsol relaxations and responses to fields and strains, for 3 phases, in our DFT code (93 atoms): 977 s on 16 vCPUs (AMD EPYC).", "the phases relaxed again in LDA, in our DFT code, with steps from PET-MAD (93 atoms): 117 s on 8 vCPUs (AMD EPYC).", "LDA relaxations and responses to fields and strains, for 3 phases, in our DFT code (93 atoms): 835 s on 16 vCPUs (AMD EPYC).", "HSE06 relaxations and responses to fields and strains, for 3 phases, in our DFT code (93 atoms): 491 s on one H200."]}